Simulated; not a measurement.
{"formula": "NaCo2As3O10", "space_group": "P-1", "property": "a calculation that gave no result", "of": {"calculation": "magnetocrystalline anisotropy", "settings": {"functional": "r2SCAN", "self-consistent": false}}, "method": {"name": "magnetocrystalline anisotropy, for the crystal as relaxed in r²SCAN+U (U = 2.3 eV on Co)", "program": "dft"}, "notes": ["The remaining notes are on the crystal's structure and ground state.", "In our tests on oxides, the gap in r²SCAN with a U missed measured ones by 0.5 eV on average, and was about as often too wide as too narrow.", "r²SCAN+U can choose the wrong magnetic order, or give one to a crystal that really has none."], "structure": {"cell": {"a": 6.79, "b": 7.84, "c": 8.736, "alpha": 108.25, "beta": 108.26, "gamma": 100.17}, "sites": [["Na", "2i", 0.2452, 0.2019, 0.0514], ["Co", "2i", 0.0482, 0.851, 0.362], ["Co", "2i", 0.395, 0.67, 0.5616], ["As", "2i", 0.0415, 0.2435, 0.3294], ["As", "2i", 0.2653, 0.5729, 0.8792], ["As", "2i", 0.488, 0.1243, 0.7099], ["O", "2i", 0.0111, 0.0171, 0.2224], ["O", "2i", 0.0702, 0.698, 0.5224], ["O", "2i", 0.1024, 0.7189, 0.8599], ["O", "2i", 0.1251, 0.3768, 0.8761], ["O", "2i", 0.2297, 0.1006, 0.5863], ["O", "2i", 0.294, 0.384, 0.3922], ["O", "2i", 0.341, 0.7871, 0.3691], ["O", "2i", 0.4069, 0.5699, 0.7565], ["O", "2i", 0.4713, 0.7037, 0.0874], ["O", "2i", 0.4734, 0.0623, 0.2471]], "relaxed_in": "r²SCAN+U (U = 2.3 eV on Co)", "starting_structure": "a measured one from the Crystallography Open Database"}, "ground_state": {"method": "r²SCAN+U", "program": "dft", "energy_above_hull_meV_per_atom": 3, "magnetic_order": "antiferromagnetic"}, "notes_on_the_results": {"notes": ["The anisotropy is not settled, since the spins' response to spin–orbit coupling comes out unstable. An unstable response may be the method's fault, or the calculated collinear order may be no minimum."]}, "run_times": {"this_calculation": ["r²SCAN single point with force-theorem magnetic anisotropy, stopped by an error, 2 runs (64 atoms, 18 k-points, spin-polarised): 5.9 to 8.0 min each on 16 vCPUs (AMD EPYC).", "r²SCAN single point with force-theorem magnetic anisotropy, stopped by an error (64 atoms, 18 k-points, spin-polarised): 7.0 min on 32 vCPUs (AMD EPYC).", "Together these used 7.5 vCPU-hours."]}}